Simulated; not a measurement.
{"formula": "K2IrF6", "space_group": "P-3m1", "property": "electric field gradients and quadrupole couplings", "method": {"name": "r²SCAN", "program": "dft", "known_error": "These runs use the DFT code's usual PAW data, as the ground state did."}, "notes": ["The gradients are for atoms at rest. Vzz is the tensor's principal value of largest size. A coupling is the size of eQVzz/h, for the isotope's tabulated quadrupole moment Q (Stone, IAEA, INDC(NDS)-0833, 2021).", "Spin–orbit coupling is left out, which can move the gradients at and beside Ir. In our tests it moved some heavy elements' by next to nothing, and Bi's in Bi₂Se₃ by over half.", "The gradients are those of the magnetic state, whose order, uneven filling of the orbitals or slight distortion can give a site a gradient or an asymmetry that the structure's symmetry forbids. Where it makes a site's atoms differ, the largest is given. An NQR line leaves out the hyperfine field of that order, which would split it.", "The gradient at Ir depends on how its open d shell is filled, which spin–orbit coupling, left out here, can change. In our tests on four salts of Fe with nearly degenerate d orbitals, the splittings were mostly 1.6 to 3 times too large.", "The remaining notes are on the crystal's structure and ground state.", "The magnetic orders were compared without spin–orbit coupling, which is strong on Ir, and can change which is lowest.", "r²SCAN can choose the wrong magnetic order, or give one to a crystal that really has none."], "caution": "The crystal's structure or ground state is in some doubt; see the notes after the results.", "structure": {"cell": {"a": 5.766, "c": 4.583}, "sites": [["K", "2d", "1/3", "2/3", 0.2863], ["Ir", "1a", 0, 0, 0], ["F", "6i", 0.1637, 0.8363, 0.7693]], "relaxed_in": "r²SCAN", "starting_structure": "a measured one from the Crystallography Open Database"}, "values": {"sites": {"K": {"Vzz_1e21_V_per_m2": -0.22, "asymmetry": 0.0, "isotope": "39K", "quadrupole_coupling_size_MHz": 0.327, "highest_NQR_line_MHz": 0.163}, "Ir": {"Vzz_1e21_V_per_m2": 44.0, "asymmetry": 0.0, "Vzz_axis": "along c", "isotope": "191Ir", "quadrupole_coupling_size_MHz": 867, "highest_NQR_line_MHz": 434}, "F": {"Vzz_1e21_V_per_m2": 16.7, "asymmetry": 0.19}}}, "ground_state": {"method": "r²SCAN", "program": "dft", "energy_above_hull_meV_per_atom": 0, "magnetic_order": "antiferromagnetic"}, "notes_on_the_results": {"notes": ["By Löwdin's projections in the DFT code, Ir's d orbitals hold 6.73 electrons, and dxy + dx²−y² − (dxz + dyz)/2 − dz² is +0.44, with z along the axis of Vzz. These counts move charge from anions to cations, so they compare only between sites with like neighbours, and to about 0.03 electron. A positive imbalance makes Vzz more positive, but uneven p orbitals, which aren't counted, often outweigh it.", "The gradient at Ir is less sure than the known error says.", "The remaining notes are on the crystal's structure and ground state.", "Learned potentials relaxed some other structures of this formula and put them higher, and DFT didn't calculate them, so one may still be lower.", "Without a U, the gap in r²SCAN of a compound with moments on an open d shell can be several times too narrow.", "We don't give the band gap with spin–orbit coupling, which is in doubt."]}, "run_times": {"this_property": ["r²SCAN single point with electric field gradients (18 atoms, 192 k-points, spin-polarised): 92 s on 4 vCPUs (Intel Xeon).", "r²SCAN single point (18 atoms, 192 k-points, spin-polarised): 23 s on 16 vCPUs (AMD EPYC).", "Together these used 12 vCPU-minutes."]}}